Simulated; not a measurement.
{"formula": "Ag3AuSeS", "space_group": "I2_13", "property": "point defect", "of": {"defect": "Ag on Au's site"}, "method": {"name": "r²SCAN supercell at one k-point, searched from several starting structures in PBEsol, corrected for its size, and set against HSE06's band edges", "program": "VASP 6.6.1, with our DFT code for the band edges and the permittivity, and pydefect 0.10.1 for the correction"}, "notes": ["Charges from +2 to −2 were calculated, in a supercell of 48 atoms whose images lie 9.9 Å apart. There, at one mean-value k-point, away from Γ, VASP relaxed 13 defect structures with PBEsol, and then, with r²SCAN, the best at each charge that the defect held. A relaxation stops, often at its first step in the second functional, once it is predicted to gain under 4 meV more in the first or 8 meV in the second, and that gain is counted. One that runs out of steps may have up to 50 meV left. The size correction (after Kumagai and Oba) uses a static permittivity of 21, from our DFT code's perturbation theory with r²SCAN. That functional gives this crystal a direct gap of only 0.49 eV, so the permittivity is a rough one, from a coarse k-mesh that avoids the points of high symmetry.", "Where Ag has a partly filled d or f shell, its levels are less sure, since r²SCAN misplaces such a shell.", "An electron that might trap itself beside it wasn't sought. Only the nearest neighbours are listed, so longer bonds may be left out.", "The remaining notes are on the crystal's structure and ground state.", "r²SCAN puts Cu's and Ag's filled d levels too high, so such a compound's gap is typically 0.6 to 1.1 eV too narrow, and can close."], "values": {"host_band_gap_eV": 1.0, "stable_charges": [0], "transition_levels": [], "formation_energy_with_fermi_level_at_valence_band_top_eV": {"0": 0.04}, "formation_energy_with_fermi_level_in_mid_gap_eV": 0.04, "growth_for_these_energies": {"favours_the_defect": "most", "chemical_potentials_from_elements_at_0_K_eV": {"Ag": -0.04, "Au": -0.11}, "in_equilibrium_with": ["solid Ag₂S from the Materials Project", "solid AgAuS from our own calculations"]}}, "structure": {"cell": {"a": 9.905}, "sites": [["Ag", "12b", 0.3694, 0, 0.25], ["Ag", "12b", 0.8633, 0, 0.25], ["Au", "8a", 0.1245, 0.1245, 0.1245], ["Se", "8a", 0.4808, 0.4808, 0.4808], ["S", "8a", 0.2622, 0.2622, 0.2622]], "relaxed_in": "r²SCAN", "starting_structure": "a calculated one from the Materials Project"}, "ground_state": {"method": "r²SCAN", "program": "our DFT code", "energy_above_hull_meV_per_atom": 5, "magnetic_order": "none"}, "notes_on_the_results": {"notes": ["Aligned by the mean electrostatic potential, HSE06's valence-band top lies 0.42 eV below r²SCAN's, and its conduction-band bottom 0.12 eV above r²SCAN's, whose gap is 0.46 eV with the supercell's settings. These values leave out spin–orbit coupling, which widens the ground state's gap by 0.02 eV. Unless it is said below, a deep level stays put while those edges move, so its depth changes by that edge's shift.", "The defect is neutral at every Fermi level, with no level in the gap.", "At a charge of 0, it has 1 S at 2.43 Å and 1 Se at 2.52 Å, where Au had 1 S at 2.36 Å and 1 Se at 2.47 Å.", "These energies put the crystal 5 meV per atom above its competing phases of other formulas, which is within the functional's error, so it is taken as level with them, which narrows the chemical potentials' range or fixes them."], "on_the_method": {"known_error": "This sort of defect wasn't checked systematically, but donors' levels deeper than 0.1 eV were 0.4 eV from measured ones on average, and anion vacancies' 0.6 eV; formation energies were 0.5 eV off for Schottky and Frenkel pairs, nearly all in halides, and a like calculation of neutral oxygen vacancies was 0.8 eV off."}}, "run_times": {"this_property": ["Our DFT code, HSE06 single point with band energies (24 atoms, 32 k-points, bands at 1 k-point): 2.5 min on 32 vCPUs (Intel Xeon).", "Our DFT code, r²SCAN single point with band energies (24 atoms, 32 k-points, bands at 4 k-points): 40 s on 4 vCPUs (Intel Xeon).", "Our DFT code, r²SCAN DFPT permittivity and Born charges with their ground state (24 atoms, 3×3×3 k-mesh): 20 min on 16 vCPUs (Intel Xeon).", "Our DFT code, r²SCAN DFPT Γ-point phonons with their ground state (24 atoms, 3×3×3 k-mesh): 68 min on 16 vCPUs (AMD EPYC).", "pydefect, finite-size charge corrections, 11 runs: 2 to 3 s each on 4 vCPUs (AMD EPYC), summing to 23 s.", "Its runs, timed or not, include those on the perfect crystal, and any on an element, but not those behind its hull of competing phases."]}}